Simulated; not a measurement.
{"formula": "Sr3Al2Sb4", "space_group": "C2/m", "property": "relaxed structure and formation energy", "method": {"name": "r²SCAN+rVV10", "program": "dft"}, "notes": ["A learned potential took the relaxation's first steps, and DFT finished it. No distortion of lower symmetry was looked for, except any that an order of spins or orbitals brings, so the crystal may be unstable against one.", "The values with spin–orbit coupling rest on a further run, with no atom moved. All the others leave it out.", "The hull is built from a list of measured and predicted phases of these elements, in the same method. Most of those were relaxed by a learned potential and then loosely by DFT, which in a few left the potential's cell as it was.", "A label such as Sr1 counts that element's sites, in the structure's order.", "The formation energy is relative to fcc Sr (ferromagnetic in r²SCAN+rVV10, unlike the real metal; the moments lower that metal by about 8 meV per Sr atom), fcc Al and rhombohedral Sb."], "caution": "Some of these results are doubtful; see the notes after them.", "values": {"formation_energy_eV_per_atom": -0.832, "energy_above_hull_meV_per_atom": 61, "cohesive_energy_eV_per_atom": 3.55, "band_gap_eV": 0.0, "states_at_fermi_level_per_eV_per_atom": 0.06, "unenhanced_sommerfeld_coefficient_mJ_per_K2_per_mol_of_atoms": 0.15, "density_g_per_cm3": 4.69, "volume_Å3_per_atom": 31.63, "magnetic_order": "none", "formation_energy_with_spin_orbit_eV_per_atom": -0.832, "band_gap_with_spin_orbit_eV": 0.0, "states_at_fermi_level_with_spin_orbit_per_eV_per_atom": 0.07, "dimensions_of_bonding": 3, "is_polar": false, "nearest_neighbours_Å": {"Al–Sb": 2.6, "Sr–Sb": 3.24}, "neighbours": {"Sr1": "6 Sb (4 at 3.25 and 2 at 3.54 Å) and 4 Al at 3.76 Å", "Sr2": "7 Sb (5 at 3.24 to 3.54 and 2 at 3.99 Å), 3 Al (2 at 4.11 and 1 at 4.18 Å) and 1 Sr at 4.12 Å", "Al": "4 Sb (1 at 2.60, 1 at 2.75 and 2 at 2.80 Å), 2 Al at 3.45 Å and 2 Sr at 3.76 Å", "Sb1": "3 Al (1 at 2.75 and 2 at 2.80 Å) and 5 Sr (3 at 3.54 and 2 at 3.99 Å)", "Sb2": "1 Al at 2.60 Å and 5 Sr (2 at 3.24, 2 at 3.25 and 1 at 3.29 Å)"}, "lowest_mixture_of_other_formulas": [{"formula": "Sr3AlSb3", "space_group": "Cmce", "share_of_atoms": 0.778, "formation_energy_eV_per_atom": -1.076, "structure_is_from": "the Materials Project"}, {"formula": "AlSb", "space_group": "F-43m", "share_of_atoms": 0.222, "formation_energy_eV_per_atom": -0.238, "structure_is_from": "the Materials Project"}], "energy_above_that_mixture_meV_per_atom": 58}, "structure": {"cell": {"a": 14.994, "b": 4.456, "c": 10.414, "beta": 125.09}, "sites": [["Sr", "2a", 0, 0, 0], ["Sr", "4i", 0.378, 0, 0.2632], ["Al", "4i", 0.3142, 0, 0.6544], ["Sb", "4i", 0.0992, 0, 0.4017], ["Sb", "4i", 0.3136, 0, 0.9035]], "relaxed_in": "r²SCAN+rVV10", "before_relaxation": {"source": "a calculated one from the Alexandria database", "space_group": "C2/m", "cell": {"a": 15.058, "b": 4.505, "c": 10.485, "beta": 124.9}, "sites": [["Sr", "2a", 0, 0, 0], ["Sr", "4i", 0.3787, 0, 0.2655], ["Al", "4i", 0.3153, 0, 0.6546], ["Sb", "4i", 0.0992, 0, 0.4028], ["Sb", "4i", 0.3129, 0, 0.9049]]}}, "notes_on_the_results": {"notes": ["The states at the Fermi level are averaged over about 0.1 eV. Its bands overlap so little that this average may be what gives it most of them, so they and the Sommerfeld coefficient are only rough.", "The crystal lies 61 meV per atom above another structure of this formula, one built by analogy with a form of Sr₃Al₂As₄, in space group C2/c. That structure has a formation energy of −0.893 eV per atom and 32.3 Å³ per atom, and is listed with 18 atoms in its primitive cell. On its own mesh of k-points, that structure's gap is 0.9 eV in r²SCAN+rVV10 (a full calculation, which looks between those k-points, may find it up to 1 eV narrower, or closed).", "No moments survive from a start with parallel spins.", "It has no gap, as the valence and conduction bands overlap, by at least 0.15 eV.", "With spin–orbit coupling it has no gap, as the valence and conduction bands overlap by at least 0.12 eV. Without it there is none, as they overlap by at least 0.15 eV. The two overlaps come from different k-points, so a change in them needn't all be the coupling's.", "Its bands, in r²SCAN+rVV10, touch or overlap only slightly, and that functional can close a real gap."], "on_the_method": {"known_error": "On compounds with a large volume per atom in our tests, it missed measured formation enthalpies by 0.06 eV per atom and volumes by 1.7% on average. Its competing phases and elements may have used any of our builds. Put on one zero, their energies agreed within 0.13 meV per atom in nine of ten, but about one magnetic run in fifty ended in another state."}}, "run_times": {"relaxation_and_ground_state": ["The learned potential PET-MAD, first guess at the structure, which DFT may not use (9 atoms): 16 s on 4 vCPUs (AMD EPYC).", "r²SCAN+rVV10 single point, 2 runs (9 atoms): 9 s (120 k-points, light settings) and 13 s (40 k-points, spin-polarised) on 4 vCPUs.", "r²SCAN+rVV10 single point, 2 runs (9 atoms): 12 s (120 k-points, spin-polarised, light settings) and 31 s (375 k-points) on 16 vCPUs (Intel Xeon).", "r²SCAN+rVV10 relaxation (9 atoms, 135 k-points, 7 steps): 15 s on 16 vCPUs (Intel Xeon).", "r²SCAN+rVV10 single point with band energies, 3 runs (9 atoms, 180 k-points): from 9 s (bands at 15 k-points) to 13 s (bands at 225 k-points) on 16 vCPUs, summing to 34 s.", "r²SCAN+rVV10 single point with density of states (9 atoms, 81 k-points, 648-point k-mesh for the density of states): 19 s on 16 vCPUs (Intel Xeon).", "r²SCAN+rVV10+SOC single point with density of states (9 atoms, 81 k-points, 648-point k-mesh for the density of states): 61 s on 16 vCPUs (Intel Xeon).", "r²SCAN+rVV10+SOC single point with band energies (9 atoms, 81 k-points, bands at 12 k-points): 14 s on 16 vCPUs (Intel Xeon).", "Together these used 52 vCPU-minutes."]}}